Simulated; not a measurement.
{"formula": "CaAg2In2", "space_group": "C2/m", "property": "relaxed structure and formation energy", "method": {"name": "r²SCAN", "program": "dft", "known_error": "On alloys and other crystals with few anions or none in our tests, it missed measured formation enthalpies by 0.05 eV per atom and volumes by 1.5% on average. Its competing phases and elements may have used any of our builds. Put on one zero, their energies agreed within 0.13 meV per atom in nine of ten, but about one magnetic run in fifty ended in another state."}, "notes": ["A learned potential took the relaxation's first steps, and DFT finished it. No distortion of lower symmetry was looked for, except any that an order of spins or orbitals brings, so the crystal may be unstable against one.", "The hull is built from a list of measured and predicted phases of these elements, in the same method. Most of those were relaxed by a learned potential and then loosely by DFT, which in a few left the potential's cell as it was.", "In our tests the cohesive energies of 22 transition metals missed by 0.4 eV per atom on average, and a compound carries its elements' errors in proportion.", "The states at the Fermi level are averaged over about 0.1 eV.", "The formation energy is relative to fcc Ca, fcc Ag and tetragonal In.", "Our list of phases has no other structure of this formula, so none was compared."], "values": {"formation_energy_eV_per_atom": -0.285, "energy_above_hull_meV_per_atom": 71, "cohesive_energy_eV_per_atom": 2.81, "band_gap_eV": 0.0, "states_at_fermi_level_per_eV_per_atom": 0.44, "unenhanced_sommerfeld_coefficient_mJ_per_K2_per_mol_of_atoms": 1.03, "density_g_per_cm3": 6.62, "volume_Å3_per_atom": 24.36, "magnetic_order": "none", "dimensions_of_bonding": 3, "is_polar": false, "nearest_neighbours_Å": {"Ag–In": 2.77, "Ca–Ag": 3.19}, "neighbours": {"Ca": "6 Ag (2 at 3.19 and 4 at 3.24 Å) and 6 In (2 at 3.54 and 4 at 3.64 Å)", "Ag": "4 In (1 at 2.77, 1 at 2.83 and 2 at 2.87 Å), 2 Ag at 2.83 Å and 3 Ca (1 at 3.19 and 2 at 3.24 Å)", "In": "4 Ag (1 at 2.77, 1 at 2.83 and 2 at 2.87 Å), 3 In (1 at 2.93 and 2 at 3.41 Å) and 3 Ca (1 at 3.54 and 2 at 3.64 Å)"}, "lowest_mixture_of_other_formulas": [{"formula": "CaIn2", "space_group": "P6_3/mmc", "share_of_atoms": 0.6, "formation_energy_eV_per_atom": -0.594, "structure_is_from": "the Materials Project"}, {"formula": "Ag", "share_of_atoms": 0.4}], "energy_above_that_mixture_meV_per_atom": 71}, "structure": {"cell": {"a": 10.57, "b": 4.668, "c": 5.365, "beta": 113.07}, "sites": [["Ca", "2a", 0, 0, 0], ["Ag", "4i", 0.2703, 0, 0.8713], ["In", "4i", 0.3522, 0, 0.4406]], "relaxed_in": "r²SCAN", "before_relaxation": {"source": "a calculated one from the Alexandria database", "space_group": "C2/m", "cell": {"a": 10.711, "b": 4.72, "c": 5.406, "beta": 113.76}, "sites": [["Ca", "2a", 0, 0, 0], ["Ag", "4i", 0.2704, 0, 0.8716], ["In", "4i", 0.3537, 0, 0.4442]]}}, "notes_on_the_results": {"notes": ["No lower state came from starting with parallel spins."]}, "run_times": {"relaxation_and_ground_state": ["The learned potential PET-MAD, first guess at the structure, which DFT may not use (5 atoms): 14 s on 4 vCPUs (Intel Xeon).", "r²SCAN single point, 5 runs (5 atoms): from 8 s (75 k-points, spin-polarised) to 21 s (768 k-points) on 4 vCPUs (AMD EPYC), summing to 68 s.", "r²SCAN relaxation, 2 runs (5 atoms): 7 s (336 k-points, 6 steps) and 15 s (768 k-points, 5 steps) on 16 vCPUs (AMD EPYC).", "r²SCAN single point with band energies (5 atoms, 384 k-points, bands at 543 k-points): 14 s on 16 vCPUs (AMD EPYC).", "Together these used 15 vCPU-minutes."]}}